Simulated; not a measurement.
{"formula": "SrPtAs", "space_group": "P-6m2", "property": "relaxed structure and formation energy", "method": {"name": "r²SCAN", "program": "our DFT code", "known_error": "On compounds other than oxides and halides in our tests, it missed measured formation enthalpies by 0.06 eV per atom and volumes by 1.6% on average. Its competing phases and elements may have used any of our builds. Put on one zero, their energies agreed within 0.13 meV per atom in nine of ten, but about one magnetic run in fifty ended in another state."}, "notes": ["A learned potential took the relaxation's first steps, and DFT finished it. No distortion of lower symmetry was looked for, except any that an order of spins or orbitals brings, so the crystal may be unstable against one.", "The values with spin–orbit coupling rest on a further run, with no atom moved. All the others leave it out. In our tests on six compounds, our DFT code and VASP differed by 0.01 eV per atom on average in the coupling's effect on the formation energy.", "The hull is built from a list of measured and predicted phases of these elements, in the same method. Most of those were relaxed by a learned potential and then loosely by DFT, which in a few left the potential's cell as it was.", "In our tests the cohesive energies of 22 transition metals missed by 0.4 eV per atom on average, and a compound carries its elements' errors in proportion.", "The states at the Fermi level are averaged over about 0.1 eV.", "The formation energy is relative to fcc Sr (ferromagnetic in r²SCAN, unlike the real metal; the moments lower that metal by about 8 meV per Sr atom), fcc Pt and black As (not its usual form)."], "structure": {"cell": {"a": 4.269, "c": 4.493}, "sites": [["Sr", "1a", 0, 0, 0], ["Pt", "1d", "1/3", "2/3", 0.5], ["As", "1f", "2/3", "1/3", 0.5]], "relaxed_in": "r²SCAN", "before_relaxation": {"source": "a calculated one from the Alexandria database", "space_group": "P-6m2", "cell": {"a": 4.307, "c": 4.52}, "sites": [["Sr", "1a", 0, 0, 0], ["Pt", "1d", "1/3", "2/3", 0.5], ["As", "1f", "2/3", "1/3", 0.5]]}}, "values": {"formation_energy_eV_per_atom": -1.157, "energy_above_hull_meV_per_atom": 7, "cohesive_energy_eV_per_atom": 4.61, "band_gap_eV": 0.0, "states_at_fermi_level_per_eV_per_atom": 0.48, "unenhanced_sommerfeld_coefficient_mJ_per_K2_per_mol_of_atoms": 1.13, "density_g_per_cm3": 8.37, "volume_Å3_per_atom": 23.64, "magnetic_order": "none", "formation_energy_with_spin_orbit_eV_per_atom": -1.13, "band_gap_with_spin_orbit_eV": 0.0, "states_at_fermi_level_with_spin_orbit_per_eV_per_atom": 0.54, "dimensions_of_bonding": 3, "is_polar": false, "nearest_neighbours_Å": {"Pt–As": 2.46, "Sr–Pt": 3.34}, "neighbours": {"Sr": "6 Pt at 3.34 Å and 6 As at 3.34 Å [SrAs₆ trigonal prism]", "Pt": "3 As at 2.46 Å and 6 Sr at 3.34 Å [PtAs₃ trigonal plane]", "As": "3 Pt at 2.46 Å and 6 Sr at 3.34 Å"}, "lowest_mixture_of_other_formulas": [{"formula": "Sr3Pt4As4", "space_group": "Pmmm", "share_of_atoms": 0.458, "formation_energy_eV_per_atom": -1.013, "structure_is_from": "OQMD"}, {"formula": "Sr2PtAs2", "space_group": "C2/m", "share_of_atoms": 0.417, "formation_energy_eV_per_atom": -1.169, "structure_is_from": "Alexandria"}, {"formula": "SrPt2", "space_group": "Fd-3m", "share_of_atoms": 0.125, "formation_energy_eV_per_atom": -0.946, "structure_is_from": "the Materials Project"}], "energy_above_that_mixture_meV_per_atom": -88}, "measured": ["Measured on SrPtAs (P63/mmc): Sommerfeld coefficient 2.44 mJ/(K² mol of atoms).", "Measured on SrPtAs (P63/mmc): band gap 0 eV (a metal, no gap)."], "notes_on_the_results": {"notes": ["Through its 6 As, Sr shares faces with 2 Sr, edges with 6 Sr and 6 Pt, and corners with 12 Sr (Sr–As–Sr 137°) and 6 Pt. Through its 3 As, Pt shares edges with 6 Sr, and corners with 6 Sr and 6 Pt (Pt–As–Pt 120°).", "The crystal lies 7 meV per atom above another structure of this formula, one from Alexandria in space group I4_1md. That structure has a formation energy of −1.164 eV per atom and 23.2 Å³ per atom, and is listed with 6 atoms in its primitive cell. On its own mesh of k-points, that structure's gap is zero in r²SCAN.", "Another structure of this formula, one from the Materials Project in space group P6_3/mmc, lies 8 meV per atom above the crystal.", "The relaxed crystal is itself among the listed phases, one built by analogy with a form of SrPtP.", "No lower state came from starting with parallel spins."]}, "run_times": {"relaxation_and_ground_state": ["The learned potential PET-MAD, first guess at the structure, which DFT may not use (3 atoms): 14 s on 4 vCPUs (AMD EPYC).", "Our DFT code, r²SCAN single point, 4 runs (3 atoms): from 7 s (8×8×8 k-mesh, light settings) to 11 s (8×8×8 k-mesh, spin-polarised, light settings) on 4 vCPUs (Intel Xeon), summing to 37 s.", "Our DFT code, r²SCAN relaxation (3 atoms, 648 k-points, 5 steps): 19 s on 4 vCPUs (Intel Xeon).", "Our DFT code, r²SCAN relaxation (3 atoms, 3,840 k-points, 5 steps): 15 s on 16 vCPUs (Intel Xeon).", "Our DFT code, r²SCAN single point with band energies (3 atoms, 9×9×9 k-mesh, bands at 236 k-points): 14 s on 4 vCPUs (Intel Xeon).", "Our DFT code, r²SCAN single point with density of states (3 atoms, 2,548 k-points): 23 s on 4 vCPUs (Intel Xeon).", "Our DFT code, r²SCAN+SOC single point with density of states (3 atoms, 2,548 k-points): 14 s on 16 vCPUs (AMD EPYC).", "Together these used 15 vCPU-minutes."]}}